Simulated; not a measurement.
{"formula": "Er2Ni21B6", "space_group": "Fm-3m", "property": "relaxed structure and formation energy", "method": {"name": "r²SCAN", "program": "our DFT code", "known_error": "On magnetic metals in our tests, it missed measured formation enthalpies by 0.08 eV per atom and volumes by 2% on average. Its competing phases and elements may have used any of our builds. Put on one zero, their energies agreed within 0.13 meV per atom in nine of ten, but about one magnetic run in fifty ended in another state."}, "notes": ["A learned potential took the relaxation's first steps, and DFT finished it. No distortion of lower symmetry was looked for, except any that an order of spins or orbitals brings, so the crystal may be unstable against one.", "The hull is built from a list of measured and predicted phases of these elements, in the same method. Most of those were relaxed by a learned potential and then loosely by DFT, which in a few left the potential's cell as it was.", "The states at the Fermi level are averaged over about 0.1 eV.", "A label such as Ni1 counts that element's sites, in the structure's order.", "Our list of phases has no other structure of this formula, so none was compared.", "Er is calculated as trivalent, with its 4f electrons held in the core, so their moment and levels are left out. Its PAW file is pslibrary's, regenerated with an added f projector that was set by agreement with VASP.", "Holding 4f in the core leaves false steps in formation energy from one lanthanide to the next. The energy above the hull mostly cancels these steps. A frozen 4f shell overstates the lanthanides' contraction."], "caution": "Some of these results are doubtful; see the notes after them.", "values": {"formation_energy_eV_per_atom": -0.341, "energy_above_hull_meV_per_atom": 0, "band_gap_eV": 0.0, "states_at_fermi_level_per_eV_per_atom": 0.51, "unenhanced_sommerfeld_coefficient_mJ_per_K2_per_mol_of_atoms": 1.21, "density_g_per_cm3": 9.23, "volume_Å3_per_atom": 10.13, "magnetic_order_without_4f_moments": "ferromagnetic", "kind_of_order_is_decided_in_this_method": true, "net_moment_without_4f_moments_μB_per_formula_unit": 1.0, "dimensions_of_bonding": 3, "is_polar": false, "nearest_neighbours_Å": {"Ni–B": 2.08, "Ni–Ni": 2.38, "Er–Ni": 2.51}, "neighbours": {"Er": "16 Ni (4 at 2.51 and 12 at 2.90 Å)", "Ni1": "12 Ni at 2.51 Å", "Ni2": "3 B at 2.08 Å, 9 Ni (3 at 2.38 and 6 at 2.66 Å) and 1 Er at 2.51 Å", "Ni3": "2 B at 2.08 Å (152° apart), 10 Ni (1 at 2.43, 5 at 2.51 and 4 at 2.66 Å) and 2 Er at 2.90 Å", "B": "8 Ni at 2.08 Å [BNi₈ square antiprism]"}, "lowest_mixture_of_other_formulas": [{"formula": "Ni3B", "space_group": "Pnma", "share_of_atoms": 0.552, "formation_energy_eV_per_atom": -0.241, "structure_is_from": "the Materials Project"}, {"formula": "ErNi4B", "space_group": "P6/mmm", "share_of_atoms": 0.414, "formation_energy_eV_per_atom": -0.503, "structure_is_from": "the Materials Project"}, {"formula": "Ni", "share_of_atoms": 0.035}], "energy_above_that_mixture_meV_per_atom": 0}, "structure": {"cell": {"a": 10.551}, "sites": [["Er", "8c", 0.25, 0.25, 0.25], ["Ni", "4a", 0, 0, 0], ["Ni", "32f", 0.3874, 0.3874, 0.3874], ["Ni", "48h", 0, 0.1684, 0.1684], ["B", "24e", 0.2704, 0, 0]], "relaxed_in": "r²SCAN", "before_relaxation": {"source": "a calculated one from the Materials Project", "space_group": "Fm-3m", "cell": {"a": 10.638}, "sites": [["Er", "8c", 0.25, 0.25, 0.25], ["Ni", "4a", 0, 0, 0], ["Ni", "32f", 0.3876, 0.3876, 0.3876], ["Ni", "48h", 0, 0.1684, 0.1684], ["B", "24e", 0.2702, 0, 0]]}}, "notes_on_the_results": {"notes": ["The formation energy is relative to hcp Er (taken without spin, though weak 5d moments would lower that metal by about 20 meV per atom in r²SCAN with 4f frozen), ferromagnetic fcc Ni and α-rhombohedral B.", "The relaxed crystal is itself among the listed phases, one from the Materials Project, and the Materials Project or the COD lists a sample in its space group.", "DFT often gives a metal weak moments, outside its 4f shells, that the real one lacks, so this one's may not be real. In the real crystal, ordered 4f spins can induce such weak moments, and set their order."]}, "run_times": {"relaxation_and_ground_state": ["The learned potential PET-OMat, first guess at the structure, which DFT may not use (29 atoms): 9 s on 4 vCPUs (AMD EPYC).", "Our DFT code, r²SCAN single point, 4 runs (29 atoms): from 25 s (3×3×3 k-mesh, spin-polarised) to 62 s (5×5×5 k-mesh, spin-polarised, light settings) on 4 vCPUs (Intel Xeon), summing to 2.7 min.", "Our DFT code, r²SCAN single point, 6 runs (spin-polarised): from 15 s (29 atoms, 7×7×7 k-mesh) to 6.5 min (58 atoms, 256 k-points) on 16 vCPUs, summing to 10 min.", "Our DFT code, r²SCAN relaxation (29 atoms, 5×5×5 k-mesh, spin-polarised, 5 steps): 26 s on 16 vCPUs (Intel Xeon).", "Our DFT code, r²SCAN single point with band energies (29 atoms, 8×8×8 k-mesh, bands at 47 k-points, spin-polarised): 79 s on 16 vCPUs (Intel Xeon).", "Together these used 3.4 vCPU-hours."]}}